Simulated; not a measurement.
{"reaction": "Sn(iPr)(NMe2)3 → Sn(NMe2)3 + iPr", "what": "Loss of iPr from tris(dimethylamido)(isopropyl)tin as a radical, in the gas", "ligands": {"iPr": "isopropyl", "NMe2": "dimethylamido"}, "about": "Each species is calculated as one uncharged molecule in vacuum, in its lowest form found, whatever its form in a real solid, liquid or vapour. Molecules are chosen to fill series, and some have never been made.", "series": ["Loss of iPr from M(iPr)(NMe2)3 as a radical, in the gas", "Loss of X from Sn(NMe2)3X as a radical, in the gas", "Loss of iPr from Sn(iPr)Z3 as a radical, in the gas"], "method": {"program": "The DFT code, in Gaussian basis sets, with all electrons and scalar relativity (X2C).", "structures": "Shapes, conformers and spins were searched with the learned potential OrbMol-v2. The lowest few of each spin were then relaxed in PBE0-D3(BJ), which also gave the harmonic vibrations. That used x2c-TZVPPall on C and H, and the energies' basis on other atoms.", "energies": "Single points on those structures, each with a search for lower electronic states, in x2c-TZVPPall (quadruple zeta from K on) with added diffuse functions, and with no counterpoise correction. Open shells are unrestricted, and so is a singlet where that lowers it. Each species has the spin that is lowest in ωB97M-V, which is the main method. ωB97M(2) is a double hybrid.", "CCSD(T)": "On restricted Hartree–Fock orbitals, in x2c-TZVPPall, plus MP2's change on going to x2c-QZVPPall with added diffuse functions. Hf to Hg instead have cc-pwCVTZ-PP and cc-pwCVQZ-PP, with core potentials. The valence is correlated, with any shells just under it, and the rest is frozen. It isn't extrapolated to a complete basis.", "thermal_terms": "An ideal gas at 1 bar, of rigid rotors with PBE0-D3(BJ)'s unscaled harmonic vibrations. The entropy of modes under about 100 cm⁻¹ is damped by Grimme's formula. Only one conformer counts, so entropies and free energies of floppy molecules are rough. All the methods share these terms, and the spin–orbit shift.", "charges_and_bond_orders": "Intrinsic charges and spin populations come from the DFT code's own form of intrinsic atomic orbitals, and bond orders are Wiberg–Mayer indices in similar orbitals.", "spin_orbit_coupling": "Its shift is that of self-consistent two-component PBE0, in a triple-zeta basis with spin–orbit core potentials on heavy atoms. A light degenerate radical has its first-order lowering instead, and a free F, Cl or Br atom has its hydride's shift plus that lowering (an atom's from the DFT code's built-in PBE atom)."}, "check_against_measurements": "On 36 measured main-group bond enthalpies (nearly all to H, halogens or alkyls, and none of them to Ga or In), ωB97M-V is off by a mean of 10 kJ/mol (3.1%), and passes the marks that were set beforehand. Its changes between like molecules are 18% off, and 40 of the 40 clear ones have the right sign. The other methods' mean errors are PBE0-D3(BJ) 4.7% on 39, r²SCAN-D4 5.4% on 39, ωB97M(2) 3.3%, CCSD(T) 3.3% on 38. Cases that the two ωB97M functionals were probably fitted to don't count for those.", "check_of_the_search": "Of 139 random reactions that were searched again, with 2.5 times the effort and other random starts, 0 of 263 species and 2 of 32 saddles came out over 4 kJ/mol lower. The largest fall in a barrier was 41 kJ/mol (13%). The reaction enthalpies moved by a mean of 0.1 kJ/mol (0.04%). That leaves out 1 whose repeat hadn't ended.", "products_less_reactants": {"enthalpy_at_298_K_kJ_per_mol": {"ωB97M-V": 236.8, "PBE0-D3(BJ)": 210.3, "r²SCAN-D4": 174.9, "ωB97M(2)": 240.6, "CCSD(T)": 239.8}, "agreement": "The 5 values agree on its sign. They span 66 kJ/mol, or 28% of ωB97M-V's.", "its_parts_kJ_per_mol": {"ωB97M-V electronic energy": 250.6, "spin–orbit shift": 0.0, "PBE0-D3(BJ) zero-point energy": -16.2, "heating to 298 K": 2.4}, "PBE0-D3(BJ)_entropy_at_298_K_J_per_mol_K": 198, "ωB97M-V_Gibbs_energy_at_1_bar_kJ_per_mol": {"298 K": 178, "500 K": 136, "700 K": 94}, "D3(BJ)_dispersion's_part_of_PBE0's_value_kJ_per_mol": 23.3}, "the_broken_bond_in_PBE0-D3(BJ)": {"ligand": "iPr", "distances_Å": {"Sn–C": 2.159}, "bond_order": 0.81, "relaxed_force_constant_N_per_m": 196, "ligand's_intrinsic_charge_e": -0.23, "ligand's_Bader_charge_e": -0.32, "electronic_energy_to_part_the_unrelaxed_fragments_kJ_per_mol": 281, "their_relaxation_afterwards_kJ_per_mol": {"the rest": -26, "the ligand": -32}}, "ceilings_on_the_rate": {"method": "A rough ceiling, as no path was searched: the equilibrium constant, times the rate at which the two products would rejoin if every collision of hard spheres 5 Å across did so, and at most kT/h. A barrier to rejoining, a change of spin or the need to line up makes the real rate lower, perhaps by powers of ten. It's the forward rate alone, in the high-pressure limit, so a small molecule at a reactor's pressure can be far slower, and a surface far faster. The rates aren't checked against measurements, and an error of 10 kJ/mol changes one 8-fold at 300 °C. The methods share their entropies, whose error can be tenfold too, and isn't in the spread.", "200 °C": {"log10_of_the_rate_per_s": {"ωB97M-V": -5.8, "PBE0-D3(BJ)": -2.9, "r²SCAN-D4": 1.0, "ωB97M(2)": -6.2, "CCSD(T)": -6.1}, "spread_across_methods_in_powers_of_ten": 7.3, "in_ωB97M-V": {"set_by": "the products' parting", "ΔH_kJ_per_mol": 236, "log10_of_the_prefactor_of_exp(−ΔH/RT)_per_s": 20.2}}, "300 °C": {"log10_of_the_rate_per_s": {"ωB97M-V": -1.2, "PBE0-D3(BJ)": 1.2, "r²SCAN-D4": 4.4, "ωB97M(2)": -1.6, "CCSD(T)": -1.5}, "spread_across_methods_in_powers_of_ten": 6.0, "in_ωB97M-V": {"set_by": "the products' parting", "ΔH_kJ_per_mol": 235, "log10_of_the_prefactor_of_exp(−ΔH/RT)_per_s": 20.2}}, "400 °C": {"log10_of_the_rate_per_s": {"ωB97M-V": 2.0, "PBE0-D3(BJ)": 4.1, "r²SCAN-D4": 6.8, "ωB97M(2)": 1.7, "CCSD(T)": 1.8}, "spread_across_methods_in_powers_of_ten": 5.1, "in_ωB97M-V": {"set_by": "the products' parting", "ΔH_kJ_per_mol": 234, "log10_of_the_prefactor_of_exp(−ΔH/RT)_per_s": 20.2}}}, "species": [{"species": "Sn(iPr)(NMe2)3", "name": "tris(dimethylamido)(isopropyl)tin", "formula": "C9H25N3Sn", "spin": "singlet", "starts_relaxed": {"by the learned potential": 32, "by DFT, until clearly higher": 2}, "in_PBE0-D3(BJ)": {"bonds_to_the_centre": [{"ligand": "iPr", "count": 1, "distances_Å": {"Sn–C": 2.159}, "bond_order": 0.81, "relaxed_force_constant_N_per_m": 196, "ligand's_intrinsic_charge_e": -0.23}, {"ligand": "NMe2", "count": 1, "distances_Å": {"Sn–N": 2.021}, "bond_order": 0.8, "relaxed_force_constant_N_per_m": 266, "ligand's_intrinsic_charge_e": -0.38}, {"ligand": "NMe2", "count": 2, "distances_Å": {"Sn–N": 2.033}, "bond_order": 0.77, "relaxed_force_constant_N_per_m": 247, "ligand's_intrinsic_charge_e": -0.38}], "angles_degrees": {"C–Sn–N": [110, 117], "N–Sn–N": [101, 117]}, "centre's_charge_e": {"intrinsic": 1.37, "Bader": 2.0}, "dipole_moment_D": 1.28, "highest_filled_level_eV": -5.6, "orbital_gap_eV": 5.3, "zero_point_energy_kJ_per_mol": 886.8, "entropy_at_298_K_J_per_mol_K": 611, "strongest_harmonic_infrared_bands_[cm⁻¹,km/mol]": [[988, 321], [1239, 170], [2944, 487], [2952, 215], [2998, 392]], "atoms_Å": "Sn 0.000 0.000 0.000; C -2.275 1.292 -1.538; C -1.793 -0.112 -1.196; C -1.530 -0.939 -2.447; H -1.533 1.830 -2.134; H -3.196 1.249 -2.130; H -2.477 1.892 -0.649; H -2.548 -0.613 -0.584; H -0.764 -0.477 -3.074; H -2.439 -1.019 -3.053; H -1.194 -1.952 -2.214; C 2.369 0.195 -1.846; N 1.615 0.885 -0.833; C 1.657 2.318 -0.971; H 2.040 0.439 -2.870; H 3.434 0.458 -1.783; H 2.287 -0.886 -1.717; H 1.293 2.667 -1.951; H 1.052 2.797 -0.199; H 2.687 2.687 -0.864; C 0.786 1.462 2.502; N -0.319 1.190 1.617; C -1.578 1.118 2.311; H 0.895 0.711 3.302; H 0.656 2.437 2.991; H 1.724 1.495 1.944; H -2.396 0.906 1.617; H -1.807 2.076 2.798; H -1.601 0.346 3.098; C 1.959 -2.010 1.070; N 0.712 -1.869 0.361; C -0.213 -2.934 0.652; H 2.467 -2.939 0.775; H 1.833 -2.045 2.165; H 2.628 -1.179 0.837; H -1.150 -2.800 0.105; H 0.204 -3.903 0.345; H -0.462 -3.017 1.723"}}, {"species": "Sn(NMe2)3", "name": "tris(dimethylamido)tin", "formula": "C6H18N3Sn", "spin": "doublet", "⟨S²⟩_in_ωB97M-V": 0.764, "starts_relaxed": {"by the learned potential": 32, "by DFT, until clearly higher": 2}, "in_PBE0-D3(BJ)": {"bonds_to_the_centre": [{"ligand": "NMe2", "count": 3, "distances_Å": {"Sn–N": 2.069}, "bond_order": 0.83, "relaxed_force_constant_N_per_m": 189, "ligand's_intrinsic_charge_e": -0.3}], "angles_degrees": {"N–Sn–N": [101]}, "centre's_charge_e": {"intrinsic": 0.9, "Bader": 1.41}, "centre's_intrinsic_spin_population": 0.34, "dipole_moment_D": 0.36, "highest_filled_level_eV": -5.2, "orbital_gap_eV": 2.3, "zero_point_energy_kJ_per_mol": 639.6, "entropy_at_298_K_J_per_mol_K": 522, "strongest_harmonic_infrared_bands_[cm⁻¹,km/mol]": [[975, 198], [1231, 113], [1449, 114], [2956, 1004], [3004, 256]], "atoms_Å": "Sn 0.000 0.000 0.000; C -1.165 -0.045 2.796; N -1.514 -0.145 1.403; C -2.623 -1.034 1.175; H -0.318 0.631 2.938; H -0.903 -1.011 3.254; H -2.011 0.361 3.367; H -3.508 -0.668 1.715; H -2.440 -2.062 1.525; H -2.865 -1.068 0.112; C -0.984 -2.053 -2.000; N -0.987 -0.644 -1.701; C -0.980 0.171 -2.887; H -1.888 -2.320 -2.564; H -0.982 -2.646 -1.082; H -0.121 -2.371 -2.605; H -0.108 -0.006 -3.536; H -1.872 -0.046 -3.492; H -1.003 1.228 -2.617; C -0.476 2.938 0.684; N 0.031 2.044 -0.324; C 1.142 2.603 -1.050; H 0.277 3.221 1.437; H -0.819 3.870 0.214; H -1.324 2.484 1.197; H 1.509 1.901 -1.802; H 1.992 2.880 -0.407; H 0.827 3.515 -1.575"}}, {"species": "iPr", "name": "isopropyl radical", "formula": "C3H7", "smiles": "C[CH]C", "spin": "doublet", "⟨S²⟩_in_ωB97M-V": 0.754}], "run_times": ["search over shapes, conformers and spins, with the learned potential OrbMol-v2, 3 runs (10 to 38 atoms): 12 to 748 s each on 4 vCPUs (AMD EPYC, Intel Xeon).", "PBE0-D3(BJ) relaxations and vibrations, in the DFT code, 2 runs (28 to 38 atoms): 373 to 469 s each on 16 vCPUs (AMD EPYC).", "single points in four functionals, with PBE0's charges and bond orders, in the DFT code, 2 runs (28 to 38 atoms): 77 to 258 s each on 16 vCPUs (AMD EPYC).", "PBE0-D3(BJ) relaxations and vibrations, in the DFT code (10 atoms): 15 s on 4 vCPUs (AMD EPYC).", "single points in four functionals, with PBE0's charges and bond orders, in the DFT code (10 atoms): 28 s on 4 vCPUs (AMD EPYC).", "PBE0 single points without and with spin–orbit coupling, in the DFT code (38 atoms): 36 s on 16 vCPUs (AMD EPYC).", "CCSD(T) in a triple-zeta basis, and MP2 in a quadruple-zeta one, in the DFT code (38 atoms): 78 s on one H200.", "PBE0 single points without and with spin–orbit coupling, in the DFT code (28 atoms): 111 s on 8 vCPUs (AMD EPYC).", "CCSD(T) in a triple-zeta basis, and MP2 in a quadruple-zeta one, in the DFT code (28 atoms): 130 s on one H100.", "PBE0 single points without and with spin–orbit coupling, in the DFT code (10 atoms): 13 s on 4 vCPUs (AMD EPYC).", "CCSD(T) in a triple-zeta basis, and MP2 in a quadruple-zeta one, in the DFT code (10 atoms): 24 s on 8 vCPUs (AMD EPYC).", "PBE0-D3(BJ) single points of the two unrelaxed fragments, in the DFT code (28 atoms): 19 s on 16 vCPUs (AMD EPYC)."]}